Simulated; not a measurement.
{"formula": "C12H14CuN4O5", "space_group": "C2", "property": "band gap and magnetic moments under pressure", "method": {"name": "r²SCAN+rVV10, from cells of slightly less and more volume with the shape and atoms relaxed, at 0 K", "program": "dft", "known_error": "In our tests of r²SCAN on nine mostly stiff crystals without moments, the gap's dE/d ln V was on average 1.0 eV from the measured one and its dE/dP 7 meV per GPa, though a soft crystal's error per GPa can be many times that, and those tests say nothing of a magnet's slopes."}, "notes": ["Its molecules, chains or layers are only weakly bound to one another, so the modulus, and any slope per GPa, is rough.", "The remaining notes are on the crystal's structure and ground state.", "r²SCAN binds monovalent Cu in oxides too weakly against divalent Cu and the metal, by about 0.1 eV for each Cu atom in our test against measurement. So it makes Cu₂O unstable against CuO and Cu, though the real one is stable.", "Without a U, the gap in r²SCAN+rVV10 of a compound with moments on an open d shell can be several times too narrow.", "r²SCAN+rVV10 can choose the wrong magnetic order, or give one to a crystal that really has none."], "caution": "Some of these results are doubtful; see the notes after them.", "structure": {"cell": {"a": 16.596, "b": 6.108, "c": 6.791, "beta": 107.47}, "sites": [["Cu", "2a", 0, 0.0114, 0], ["C", "4c", 0.0052, 0.8362, 0.3897], ["C", "4c", 0.1588, 0.7835, 0.0741], ["C", "4c", 0.1732, 0.1149, 0.2432], ["C", "4c", 0.2029, 0.3912, 0.7129], ["C", "4c", 0.2416, 0.5832, 0.6679], ["C", "4c", 0.2432, 0.7377, 0.156], ["O", "2a", 0, 0.3767, 0], ["O", "4c", 0.0122, 0.012, 0.7129], ["O", "4c", 0.0286, 0.6616, 0.3305], ["N", "4c", 0.1197, 0.3572, 0.6368], ["N", "4c", 0.1228, 0.9699, 0.1138], ["H", "4c", 0.0082, 0.4734, 0.1185], ["H", "4c", 0.0826, 0.4661, 0.5364], ["H", "4c", 0.0916, 0.2222, 0.673], ["H", "4c", 0.1171, 0.6672, 0.972], ["H", "4c", 0.1427, 0.2625, 0.2731], ["H", "4c", 0.2042, 0.7073, 0.5667], ["H", "4c", 0.2319, 0.0846, 0.8814]], "relaxed_in": "r²SCAN+rVV10", "starting_structure": "a measured one from the Crystallography Open Database"}, "values": {"gap_slope_with_pressure_meV_per_GPa": 19.9, "gap_slope_with_log_volume_eV": -0.55, "least_direct_gap_slope_with_log_volume_eV": null, "log_moment_slope_with_log_volume": null, "hydrostatic_bulk_modulus_GPa": 27.8}, "ground_state": {"method": "r²SCAN+rVV10", "program": "dft", "energy_above_hull_meV_per_atom": 169, "band_gap_eV": 1.82, "magnetic_order": "antiferromagnetic"}, "notes_on_the_results": {"notes": ["With 2% less and more volume (steps of 0.02 in ln V), and the shape and atoms relaxed, in the same magnetic order, the pressure changes by +0.59 and −0.52 GPa, which is a bulk modulus of 27.8 GPa. Each 1% of volume changes a by 0.11%, b by 0.88% and c by 0.12%, and the angles too.", "The r²SCAN+rVV10 gap changes by +7 meV when squeezed and by −15 meV when stretched, so dE/d ln V is −0.55 eV and dE/dP is 19.9 meV per GPa. The two sides differ, so that slope is rough.", "The least direct gap changes by −1 meV when squeezed and by −14 meV when stretched. Those make no single slope. The squeezed side alone gives a dE/d ln V of 0.04 eV and the stretched side −0.69, and neither counts as a result.", "The moments are too weak for a slope, at 0.032 μB per atom. From the squeezed cell to the stretched one, the integral of the spin density's size is 0.032, 0.032 and 0.032 μB per atom.", "A slope of under 1 eV in the volume is within the method's error, so even its sign is unsure."]}, "run_times": {"this_property": ["r²SCAN+rVV10 relaxation in a fixed cell, 9 runs (72 atoms, 72 k-points, spin-polarised): from 96 s (5 steps) to 3.5 min (8 steps) on 16 vCPUs (AMD EPYC), summing to 23 min.", "r²SCAN+rVV10 single point with band energies, 3 runs (72 atoms, 72 k-points, spin-polarised): from 76 s (bands at 26 k-points) to 93 s (bands at 27 k-points) on 16 vCPUs (AMD EPYC), summing to 4.3 min.", "Together these used 7.3 vCPU-hours."]}}